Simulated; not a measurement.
{"material": "amorphous SiO₂/largely crystalline HfO₂ with an oxide layer of 50% Ti and 50% U", "family": "dipole layers between amorphous silica and largely crystalline hafnia", "design": {"dopant": "U", "codopant": "Ti", "share": 50}, "added_cations_1e14_per_cm2": {"Ti": 3.63, "U": 3.63}, "method": "Learned potentials made this structure. NEP89 quenched the two films, and PET-MAD relaxed them, and then, with every mass set to 25 u, melted the middle of the stack at 5000 K, held it at 3200 K for 4.5 ps, cooled it to 1400 K in 9 ps and then to 100 K, and relaxed it. r²SCAN at 500 eV (PAW, Γ point, dipole correction) then relaxed it for up to 12 steps, towards 0.12 eV/Å. Atoms tagged 0 stayed where the potentials put them, and those tagged 2 moved as one body. The undoped stacks' and crystalline oxides' values were calculated beforehand in the DFT code, with the same PAW files. A threshold shift is the vacuum step of a blank, which is the same stack with a layer of HfO₂, less this stack's.", "check_against_measurements": "This method missed its check: for six elements, differences between mean shifts were 0.32 V off, where 0.25 was allowed and predicting no change gives 0.44. That supports a large change's direction, and not its size. The other quantities are unchecked. Measured with Ti alone, in other stacks: about +0.25 V for 1 nm of its oxide (Maeng et al., Applied Physics Letters 96, 082905, 2010). No measured shift was compared for U.", "limits": "There is no silicon channel, gate metal or fixed charge, and the layer was put at the interface by hand. The potentials have no explicit long-range electrostatics. PET-MAD's energies favour large dipoles more than r²SCAN's do, so it probably exaggerates differences between layers. The slab's free faces can set its gap. The melt's height is fixed by an assumed volume for each oxide, which the added thickness mostly repeats.", "note": "This is one small glass. Its step scatters from glass to glass by 0.6 to 1.2 V, depending on the layer, so only the mean of many is a prediction. A state's shares are as the DFT code divides it among the atoms, and another division would give other shares.", "zero_of_the_shifts": "The blank only adds HfO₂ to HfO₂, which should shift nothing, yet its vacuum step lies 0.26 ± 0.05 V from that of the stack with no layer, for an unknown cause. So the zero of these shifts is unsure by about that much, and those from the blank were mostly more negative than the measured ones. This layer's mean shift is negative from the blank and positive from the stack with no layer, so the calculation doesn't show which way it moves a threshold.", "threshold_shift_of_all_cells_V": {"mean": -0.193, "standard_error": 0.068, "cells": 116, "mean_from_the_stack_with_no_layer": 0.072}, "r2SCAN": {"vacuum_step_hafnia_less_silica_eV": -1.747, "slab_gap_eV": 1.127, "highest_filled_state_shares": {"O": 0.95, "Si": 0.0, "Hf": 0.05, "Ti": 0.0, "U": 0.0}, "lowest_empty_state_shares": {"O": 0.09, "Si": 0.0, "Hf": 0.0, "Ti": 0.0, "U": 0.91}, "threshold_shift_V": 0.749, "largest_force_left_eV_per_angstrom": 0.093, "dopants": {"Ti": {"effective_coordination_number": 4.06, "oxygen_bond_angstrom": 1.851, "share_of_its_oxygens_on_Si": 0.5, "share_of_its_oxygens_on_Hf": 0.25}, "U": {"effective_coordination_number": 4.26, "oxygen_bond_angstrom": 1.992, "share_of_its_oxygens_on_Si": 0.13, "share_of_its_oxygens_on_Hf": 0.27}}, "Si_O_Si_bridges": 41, "oxygens_on_one_Si": 14, "O_O_bonds": 0}, "structure_from_the_learned_potentials": {"cell_angstrom": [10.5, 10.5, 30.0], "elements": "O O Si Si Si Si O Si O O O Si O O O O O O O O Si Si Si Si O O O O O O O Si O O O O O O Si O Si O O O Si Si Si Si O O Si Si Si O O O Si O O O O O O Si Si Si O O O O O O Hf O O O Hf O Hf O O Hf Hf O Hf O O O O Hf O Hf Hf O O O O O O O O O O O O O O O O Hf O O Hf Hf O Hf O O O O Hf Hf Hf O Hf Hf Hf Hf O O O O O O Hf O O O O Hf Hf O O Hf O O O O O Ti O U O Ti O O O O O O Ti U O O O O U O O O U Ti", "tags": "0100001111100111010100100100001000100110110110111110111110110001001100001121112222212221222111221122212121111112122221121212122112112221121121211111111111111111111111111111", "positions_angstrom": [[1.488, 1.186, 7.041], [3.792, 1.485, 10.058], [5.208, 3.607, 6.385], [2.001, 6.512, 8.606], [0.108, 1.765, 7.735], [2.524, 10.424, 6.815], [8.471, 3.098, 11.482], [8.224, 1.521, 11.686], [2.64, 3.125, 11.964], [2.994, 8.706, 12.069], [6.996, 1.361, 12.744], [10.142, 4.735, 8.035], [2.964, 9.984, 8.333], [8.143, 8.344, 10.808], [4.721, 9.52, 10.222], [1.21, 0.754, 18.764], [0.076, 7.246, 5.241], [8.124, 5.72, 11.19], [6.92, 10.474, 6.253], [5.485, 9.615, 12.708], [5.449, 0.636, 6.587], [6.545, 5.991, 6.526], [3.672, 7.065, 17.431], [3.738, 6.014, 6.25], [5.057, 3.62, 8.001], [6.713, 3.86, 9.93], [7.717, 6.801, 5.77], [5.443, 2.107, 5.908], [2.614, 6.814, 5.417], [1.752, 9.341, 5.883], [2.199, 7.097, 10.07], [5.653, 4.68, 9.064], [9.348, 0.839, 7.226], [1.266, 7.563, 7.609], [7.805, 0.537, 10.454], [9.539, 5.99, 7.214], [3.376, 6.123, 7.834], [5.207, 7.312, 11.652], [8.16, 4.291, 10.466], [9.103, 8.836, 6.356], [4.543, 8.803, 11.662], [0.268, 1.73, 9.375], [10.342, 3.314, 7.255], [10.149, 9.852, 10.056], [6.286, 7.705, 16.518], [9.23, 7.217, 6.17], [3.078, 1.641, 11.503], [5.616, 0.628, 13.219], [4.591, 5.222, 10.161], [9.171, 4.36, 9.244], [0.28, 0.725, 10.684], [4.172, 0.146, 9.212], [4.484, 5.852, 11.642], [5.31, 5.094, 12.855], [8.105, 7.215, 13.155], [10.392, 7.138, 11.588], [8.8, 7.136, 11.683], [7.96, 9.428, 8.45], [1.753, 0.694, 11.366], [4.231, 1.378, 12.688], [6.523, 4.466, 5.959], [3.907, 4.44, 5.822], [3.986, 0.092, 6.067], [8.514, 9.646, 9.949], [1.427, 7.761, 5.993], [8.323, 10.082, 7.024], [3.125, 7.965, 16.192], [2.976, 5.828, 12.256], [5.176, 6.732, 6.059], [1.083, 5.178, 8.646], [6.45, 5.825, 8.177], [5.37, 0.556, 8.206], [7.39, 1.602, 20.488], [5.81, 9.159, 17.102], [7.516, 4.262, 22.937], [7.472, 5.853, 19.114], [5.904, 9.557, 19.076], [2.596, 2.85, 20.282], [7.516, 8.043, 24.316], [0.521, 6.796, 22.734], [4.016, 4.268, 22.946], [5.766, 5.378, 23.22], [4.014, 8.046, 24.321], [6.72, 0.875, 18.694], [5.766, 0.134, 23.228], [0.516, 4.267, 22.946], [9.266, 1.497, 24.708], [4.073, 5.271, 19.359], [2.265, 1.502, 24.716], [4.016, 2.798, 24.34], [5.766, 1.499, 24.706], [0.384, 7.202, 20.675], [1.528, 6.945, 15.618], [2.201, 0.351, 21.111], [2.266, 9.194, 24.752], [2.266, 3.946, 24.759], [2.273, 8.174, 20.942], [5.247, 6.64, 17.278], [9.262, 3.942, 24.758], [0.519, 9.521, 22.936], [4.008, 1.548, 22.753], [2.178, 3.264, 17.549], [2.264, 6.751, 24.699], [9.247, 4.586, 17.053], [7.514, 1.544, 22.751], [5.587, 2.854, 20.641], [7.762, 8.664, 19.144], [5.794, 5.66, 21.153], [7.523, 4.956, 14.698], [5.981, 4.475, 19.471], [0.224, 3.403, 19.587], [4.004, 6.797, 22.735], [7.597, 7.236, 20.659], [0.518, 8.044, 24.321], [5.768, 9.19, 24.748], [2.266, 0.14, 23.233], [7.516, 9.517, 22.929], [9.266, 8.181, 21.181], [8.987, 10.052, 16.988], [4.014, 9.521, 22.936], [2.196, 9.496, 19.444], [0.516, 2.797, 24.34], [4.051, 1.54, 20.665], [9.267, 6.747, 24.688], [0.662, 1.704, 20.501], [9.266, 5.378, 23.22], [2.266, 5.384, 23.225], [3.99, 6.873, 20.658], [5.854, 0.305, 21.103], [5.769, 3.944, 24.758], [1.019, 0.163, 15.779], [5.997, 7.365, 14.939], [5.764, 6.75, 24.686], [0.518, 1.549, 22.753], [7.516, 2.795, 24.336], [2.189, 5.623, 21.049], [9.296, 0.96, 20.864], [9.265, 9.187, 24.746], [9.246, 5.638, 21.035], [9.246, 4.73, 19.084], [9.267, 0.134, 23.229], [1.341, 7.45, 13.76], [7.514, 6.79, 22.732], [2.07, 4.628, 19.192], [7.837, 3.34, 19.6], [9.785, 1.069, 11.949], [8.699, 10.052, 14.183], [9.364, 2.668, 14.383], [0.435, 5.908, 19.066], [8.559, 3.796, 15.61], [4.681, 3.267, 15.116], [1.683, 1.645, 16.724], [3.775, 1.044, 16.773], [6.709, 6.236, 13.743], [7.457, 2.372, 16.144], [2.186, 5.11, 14.843], [3.603, 7.987, 18.803], [7.849, 7.474, 16.812], [10.01, 2.004, 16.67], [0.409, 8.609, 19.062], [9.232, 8.429, 17.642], [9.265, 0.789, 15.339], [2.515, 5.92, 17.461], [5.403, 3.247, 17.871], [2.081, 2.423, 14.749], [4.01, 0.082, 19.252], [3.274, 3.82, 13.876], [5.704, 0.671, 14.843], [10.462, 7.66, 16.551], [5.647, 8.115, 20.551], [5.566, 1.768, 16.6], [1.751, 7.309, 11.964]]}, "structure_after_r2SCAN": {"cell_angstrom": [10.5, 10.5, 30.0], "elements": "O O Si Si Si Si O Si O O O Si O O O O O O O O Si Si Si Si O O O O O O O Si O O O O O O Si O Si O O O Si Si Si Si O O Si Si Si O O O Si O O O O O O Si Si Si O O O O O O Hf O O O Hf O Hf O O Hf Hf O Hf O O O O Hf O Hf Hf O O O O O O O O O O O O O O O O Hf O O Hf Hf O Hf O O O O Hf Hf Hf O Hf Hf Hf Hf O O O O O O Hf O O O O Hf Hf O O Hf O O O O O Ti O U O Ti O O O O O O Ti U O O O O U O O O U Ti", "tags": "0100001111100111010100100100001000100110110110111110111110110001001100001121112222212221222111221122212121111112122221121212122112112221121121211111111111111111111111111111", "positions_angstrom": [[1.488, 1.186, 7.041], [3.808, 1.472, 10.074], [5.208, 3.607, 6.385], [2.001, 6.512, 8.606], [0.108, 1.765, 7.735], [2.524, 10.424, 6.815], [8.492, 3.121, 11.481], [8.237, 1.546, 11.666], [2.645, 3.1, 11.954], [3.008, 8.658, 12.118], [6.982, 1.394, 12.698], [10.142, 4.735, 8.035], [2.964, 9.984, 8.333], [8.121, 8.358, 10.806], [4.677, 9.47, 10.196], [1.17, 0.606, 18.628], [0.076, 7.246, 5.241], [8.037, 5.732, 11.233], [6.92, 10.474, 6.253], [5.528, 9.6, 12.615], [5.449, 0.636, 6.587], [6.545, 5.991, 6.526], [3.561, 6.93, 17.322], [3.738, 6.014, 6.25], [5.057, 3.62, 8.001], [6.707, 3.865, 9.943], [7.717, 6.801, 5.77], [5.443, 2.107, 5.908], [2.614, 6.814, 5.417], [1.752, 9.341, 5.883], [2.22, 7.102, 10.07], [5.653, 4.68, 9.064], [9.348, 0.839, 7.226], [1.266, 7.563, 7.609], [7.828, 0.561, 10.434], [9.539, 5.99, 7.214], [3.376, 6.123, 7.834], [5.201, 7.258, 11.685], [8.149, 4.313, 10.473], [9.103, 8.836, 6.356], [4.537, 8.763, 11.64], [0.265, 1.73, 9.378], [10.342, 3.314, 7.255], [10.148, 9.844, 10.073], [6.129, 7.633, 16.344], [9.23, 7.217, 6.17], [3.073, 1.61, 11.501], [5.639, 0.596, 13.156], [4.566, 5.213, 10.137], [9.173, 4.416, 9.268], [0.279, 0.723, 10.678], [4.172, 0.146, 9.212], [4.433, 5.812, 11.618], [5.249, 5.007, 12.807], [8.128, 7.25, 13.157], [10.365, 7.089, 11.506], [8.783, 7.145, 11.664], [7.96, 9.428, 8.45], [1.753, 0.666, 11.364], [4.233, 1.357, 12.69], [6.523, 4.466, 5.959], [3.907, 4.44, 5.822], [3.986, 0.092, 6.067], [8.514, 9.653, 9.942], [1.427, 7.761, 5.993], [8.323, 10.082, 7.024], [2.953, 7.884, 16.147], [2.934, 5.792, 12.24], [5.176, 6.732, 6.059], [1.083, 5.178, 8.646], [6.45, 5.825, 8.177], [5.37, 0.556, 8.206], [7.308, 1.438, 20.394], [5.662, 9.051, 17.006], [7.425, 4.088, 22.829], [7.378, 5.682, 18.984], [5.776, 9.387, 19.003], [2.509, 2.686, 20.197], [7.426, 7.869, 24.208], [0.431, 6.623, 22.626], [3.926, 4.094, 22.838], [5.676, 5.205, 23.112], [3.924, 7.872, 24.214], [6.623, 0.712, 18.584], [5.676, -0.039, 23.121], [0.426, 4.093, 22.838], [9.175, 1.324, 24.601], [4.0, 5.116, 19.24], [2.175, 1.328, 24.608], [3.925, 2.624, 24.232], [5.676, 1.326, 24.598], [0.292, 7.048, 20.569], [1.403, 6.818, 15.558], [2.108, 0.18, 20.998], [2.176, 9.021, 24.645], [2.176, 3.773, 24.651], [2.196, 7.999, 20.839], [5.118, 6.514, 17.055], [9.172, 3.769, 24.65], [0.428, 9.347, 22.828], [3.918, 1.375, 22.645], [2.204, 3.087, 17.474], [2.174, 6.578, 24.592], [9.186, 4.479, 16.934], [7.424, 1.371, 22.643], [5.496, 2.674, 20.536], [7.646, 8.488, 18.998], [5.717, 5.489, 21.043], [7.361, 4.984, 14.617], [5.897, 4.297, 19.39], [0.143, 3.233, 19.467], [3.914, 6.623, 22.628], [7.506, 7.055, 20.55], [0.428, 7.871, 24.213], [5.678, 9.016, 24.64], [2.176, -0.034, 23.126], [7.426, 9.343, 22.822], [9.162, 8.016, 21.046], [8.884, 9.945, 16.805], [3.924, 9.348, 22.828], [2.113, 9.314, 19.344], [0.426, 2.624, 24.233], [3.95, 1.369, 20.572], [9.177, 6.574, 24.58], [0.578, 1.534, 20.38], [9.176, 5.204, 23.112], [2.175, 5.211, 23.117], [3.907, 6.699, 20.562], [5.77, 0.126, 20.978], [5.679, 3.77, 24.651], [1.043, 0.058, 15.616], [5.847, 7.381, 14.746], [5.674, 6.576, 24.579], [0.427, 1.376, 22.646], [7.426, 2.622, 24.229], [2.116, 5.449, 20.937], [9.212, 0.804, 20.744], [9.174, 9.014, 24.638], [9.144, 5.472, 20.917], [9.159, 4.563, 18.982], [9.177, -0.04, 23.121], [1.236, 7.353, 13.714], [7.424, 6.617, 22.624], [1.979, 4.467, 19.109], [7.759, 3.164, 19.494], [9.793, 1.086, 11.95], [8.637, 10.065, 14.06], [9.291, 2.709, 14.33], [0.345, 5.739, 18.974], [8.415, 3.803, 15.488], [4.756, 3.126, 15.046], [1.723, 1.484, 16.633], [3.82, 0.9, 16.723], [6.663, 6.279, 13.593], [7.482, 2.249, 16.097], [2.217, 5.028, 14.78], [3.555, 7.822, 18.711], [7.695, 7.394, 16.613], [10.093, 1.876, 16.586], [0.336, 8.464, 18.968], [9.055, 8.308, 17.507], [9.29, 0.744, 15.22], [2.411, 5.782, 17.368], [5.351, 3.111, 17.741], [2.14, 2.39, 14.681], [3.914, -0.078, 19.151], [3.351, 3.764, 13.837], [5.742, 0.554, 14.774], [10.322, 7.49, 16.487], [5.562, 7.945, 20.461], [5.621, 1.586, 16.553], [1.724, 7.29, 11.933]]}, "run_times": ["melt and quench of 2 cells with the learned potential PET-MAD, 64 runs (172 atoms): 2,239 to 7,518 s each on 4 vCPUs (AMD EPYC, Intel Xeon).", "r²SCAN relaxation, 127 runs (172 atoms): 419 to 7,161 s each on 16 vCPUs (AMD EPYC, Intel Xeon).", "HSE06 single point, 3 runs (172 atoms): 728 to 854 s each on 16 vCPUs (AMD EPYC)."]}